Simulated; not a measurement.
{"property": "adsorption energy", "adsorbate": "NF3", "adsorbate_name": "nitrogen trifluoride", "adsorbate_formula": "F3N", "surface": "α-quartz SiO₂(0001) with 9.7 geminal silanols per nm²", "series": ["Adsorption of fluorinating gases on α-quartz SiO₂(0001) with 9.7 geminal silanols per nm², changing the gas", "Adsorption of the compounds MF3 on α-quartz SiO₂(0001) with 9.7 geminal silanols per nm², changing the central atom M", "Adsorption of NF3 on hydroxylated SiO₂, changing its form and face"], "definition": "The energy of the slab with one adsorbate, less those of the relaxed clean slab and the free adsorbate, so that a negative one means binding. It has no zero-point, thermal or spin–orbit term.", "method": "Plane-wave PAW DFT, with a dipole correction and Gaussian smearing of 0.01 eV, extrapolated to none. r²SCAN+rVV10 relaxed the slabs at a cutoff of 570 eV with the Γ point. rev-vdW-DF2, RPBE-D3, HSE06-D3 and ωB97M-V are self-consistent single points on those structures, at 510 eV (570 for ωB97M-V). D3 is the dftd3 library's, with zero damping for RPBE and Becke–Johnson damping for HSE06. The free adsorbate is in a box, at Γ. The DFT code's cutoffs are the middle of a smooth edge, and its single points have its search for lower electronic states. The slab's runs have no spin, and that with the adsorbate was tested for a magnetic state.", "slab": "The slab was cut from the bulk crystal, with five planes of Si. Its lowest layers are held at the bulk's places, and their cut bonds are capped with OH. Its top was annealed with the learned potential PET-MAD-S 1.6, and r²SCAN+rVV10 then chose among several forms. Its cell has 35 Si, 84 O and 28 H, and one adsorbate on one side, which is 0.70 per nm².", "search": "The learned potential PET-MAD with D3 and another learned potential proposed poses from 208 starts and 48 further moves. DFT took a few steps in 10 trials, and went on to relax 4. The search was for the whole molecule, and didn't look for its reactions, whose products may lie much lower. Starts were put in contact, so a barrier may lie between the gas and a structure here.", "known_errors": "Against 14 measured energies of small molecules on hydroxylated silica, r²SCAN+rVV10 failed our check. It missed them by 0.51 eV on average (95% of their mean), mostly binding too strongly, and changes between like cases by 0.30 eV (326%). The other methods' errors in the energies were 83% in rev-vdW-DF2, 78% in RPBE-D3, 101% in HSE06-D3 and 93% in ωB97M-V. All but one of those cases set a powder against the best site of a small patch of glass, which has deep hollows and strained Si. They leave out additions across a Si–O bond, by a rule made after the first results. On quartz, the one crystal, r²SCAN+rVV10's error was 5%. None of those adsorbates had F. In 76 adsorptions of molecules on silicon and, less often, its oxide and nitride, mostly weak ones, the mean differences from our values corrected to CCSD(T) were 8% (0.05 eV) for r²SCAN+rVV10, 10% for rev-vdW-DF2, 12% for ωB97M-V, 15% for RPBE-D3 and 17% for HSE06-D3. In 70 random cases, two searches that were at least as thorough as this one differed by over 0.05 eV in five (by up to 1.2 eV, or about 50%), and in a sixth only one of them found a minimum with the molecule whole. So a lower structure is missed in a few per cent or more. In 25 cases, 1.3 to 2 times the area moved the energy by 0.02 eV on average (1%), and 0.19 at most. In 27 cases on nine crystalline faces, a slab half as thick again moved it by 0.01 eV on average (1%) and 0.08 at most, but on rutile TiO₂(110) the thickness moved it by up to 0.3 eV (12%).", "adsorption_energy_eV": {"r²SCAN+rVV10": -0.22, "rev-vdW-DF2": -0.14, "RPBE-D3": -0.1, "HSE06-D3": -0.12, "ωB97M-V": -0.2}, "agreement": "The 5 functionals agree on the sign. They span 0.12 eV, or 55% of r²SCAN+rVV10's value.", "in_r²SCAN+rVV10": {"geometry": {"about": "A bond here is a distance within 0.4 Å of the sum of two covalent radii, or 0.3 Å with H.", "binding": "No atom of it is within bonding distance of the surface, and it has no ordinary hydrogen bond.", "pair_that_comes_nearest_to_a_bond_ang": {"adsorbate N to surface H": 2.86}, "height_of_its_lowest_N_over_the_outermost_O_ang": 1.93, "its_most_changed_bonds_free_and_adsorbed_ang": {"F–N": [[1.381, 1.379], [1.381, 1.38], [1.381, 1.381]]}, "largest_move_in_the_slab_but_for_H_ang": {"O": 0.04}, "shortest_distance_to_its_periodic_images_ang": 10.89}, "parts_of_the_energy_eV": {"straining_the_slab": 0.0, "straining_the_adsorbate": 0.0, "joining_the_two_in_those_shapes": -0.22}, "rVV10's_term_within_the_whole_eV": -0.14, "bader_charges_e": {"net_on_the_adsorbate's_atoms": -0.01}, "dipole_of_the_free_adsorbate_debye": 0.22, "shift_of_the_vacuum_level_on_adsorption_eV": 0.02, "vibrations": {"about": "Harmonic and unscaled. The slab is fixed. Modes against the surface are rough, and those under 100 cm⁻¹ aren't listed.", "free_per_cm": [1048, 856, 853, 647, 484, 484], "adsorbed_per_cm": [1049, 853, 852, 648, 486, 485], "change_of_zero_point_energy_on_adsorption_eV": 0.01}, "structure": {"about": "In Å, from the slab's nearest atom, with z along the outward normal.", "cell_ang": [[12.878, 0.0, 0.0], [-6.439, 11.153, 0.0], [0.0, 0.0, 26.0]], "adsorbate": ["N 0.12 -2.48 1.81", "F -0.72 -1.50 2.29", "F -0.36 -3.61 2.44", "F 1.28 -2.23 2.52"], "nearest_atoms_of_the_slab": ["H 0.00 0.00 0.00", "H 2.22 -2.80 -0.11", "H -2.37 -1.21 -0.09", "H 0.92 -4.77 -0.01", "O -1.97 -0.34 -0.30", "O 2.64 -1.95 -0.32", "O -1.04 -5.13 -0.31", "O 1.87 -4.57 0.02", "O 0.96 0.18 0.02", "O -2.70 -2.98 0.02", "O -0.54 -2.97 -1.50", "H -1.45 -5.99 -0.11", "Si -1.79 -3.87 -1.01", "Si 1.88 -0.69 -1.00"]}}, "orbital_levels_from_the_vacuum_eV": {"about": "A thin slab's edges differ from a thick crystal's, and may be those of either face. An empty level within 1.2 eV of the vacuum is left out.", "r²SCAN+rVV10": {"clean_slab_over_the_whole_zone": {"highest_filled": -8.37, "lowest_empty": -1.91}, "free_adsorbate": {"highest_filled": -9.03}, "with_the_adsorbate_on_the_mesh": {"highest_filled": -8.4, "lowest_empty": -1.92, "shares_of_those_on_the_adsorbate": [0.0, 0.01]}}, "HSE06": {"clean_slab_over_the_whole_zone": {"highest_filled": -9.29, "lowest_empty": -1.64}, "free_adsorbate": {"highest_filled": -10.1}, "with_the_adsorbate_on_the_mesh": {"highest_filled": -9.32, "lowest_empty": -1.66, "shares_of_those_on_the_adsorbate": [0.0, 0.01]}}}, "runs_below": "They are those on the slab with its adsorbate, and any that ran out of memory. The references' had like inputs, and are left out with their warnings. The first steps were stopped after six on purpose, which the DFT code can call a failure.", "run_times": ["relaxations with a learned potential, and not DFT (151 atoms): 24 s on one shared H100.", "search for poses with the learned potential PET-MAD-S 1.6.0 and D3 (151 atoms): 1,056 s on 16 vCPUs (Intel Xeon).", "r²SCAN+rVV10 first steps from several poses in the DFT code, 3 runs (151 atoms): 155 to 296 s each on 8 vCPUs (AMD EPYC).", "r²SCAN+rVV10 relaxation, 4 runs (151 atoms): 37 to 137 s each on 8 vCPUs (AMD EPYC).", "r²SCAN+rVV10 forces at displaced structures, for vibrations, in the DFT code (151 atoms): 669 s on 8 vCPUs (AMD EPYC).", "r²SCAN+rVV10 single point, 2 runs (151 atoms): 131 to 157 s each on 8 vCPUs (AMD EPYC).", "rev-vdW-DF2 and RPBE single points (151 atoms): 48 s on 8 vCPUs (AMD EPYC).", "HSE06 single point (151 atoms): 20 s on one H200.", "ωB97M-V single point (151 atoms): 23 s on one H200."]}